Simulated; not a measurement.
{"formula": "Zr6CuBi2", "space_group": "P-62m", "property": "electric field gradients and quadrupole couplings", "method": {"name": "r²SCAN", "program": "dft", "known_error": "In our tests on 74 crystals, 83 quadrupole couplings of various elements lay typically 10% from the measured ones, and within 25% four times in five, though small ones can be far off."}, "notes": ["The gradients are for atoms at rest. Vzz is the tensor's principal value of largest size. A coupling is the size of eQVzz/h, for the isotope's tabulated quadrupole moment Q (Stone, IAEA, INDC(NDS)-0833, 2021, and for Bi arXiv:2503.19488). A site's number counts its element's sites in the structure's order. The gradients are calculated with harder PAW data than usual, which can change the gradients at elements other than Bi by about a tenth.", "Spin–orbit coupling is left out, which can move the gradients at and beside Bi. In our tests it moved some heavy elements' by next to nothing, and Bi's in Bi₂Se₃ by over half."], "caution": "Some of these results are doubtful; see the notes after them.", "values": {"sites": {"Zr1": {"Vzz_1e21_V_per_m2": -6.5, "asymmetry": 0.81, "isotope": "91Zr", "quadrupole_coupling_size_MHz": 27.7, "highest_NQR_line_MHz": 7.55}, "Zr2": {"Vzz_1e21_V_per_m2": 3.32, "asymmetry": 0.91, "isotope": "91Zr", "quadrupole_coupling_size_MHz": 14.1, "highest_NQR_line_MHz": 3.79}, "Cu": {"Vzz_1e21_V_per_m2": -0.33, "asymmetry": 0.0, "isotope": "63Cu", "quadrupole_coupling_size_MHz": 1.76, "highest_NQR_line_MHz": 0.88}, "Bi": {"Vzz_1e21_V_per_m2": 7.85, "asymmetry": 0.0, "Vzz_axis": "along c", "isotope": "209Bi", "quadrupole_coupling_size_MHz": 80.1, "highest_NQR_line_MHz": 13.4}}}, "structure": {"cell": {"a": 7.821, "c": 3.814}, "sites": [["Zr", "3f", 0.3964, 0, 0], ["Zr", "3g", 0.7632, 0, 0.5], ["Cu", "1a", 0, 0, 0], ["Bi", "2d", "1/3", "2/3", 0.5]], "relaxed_in": "r²SCAN", "starting_structure": "a calculated one from the Materials Project"}, "ground_state": {"method": "r²SCAN", "program": "dft", "energy_above_hull_meV_per_atom": 0, "magnetic_order": "none"}, "notes_on_the_results": {"notes": ["By Löwdin's projections, Bi's p orbital along the axis of Vzz holds 1.22 electrons, and the two across it 1.27 each on average. These counts move charge from anions to cations, so they compare only between sites with like neighbours, and to about 0.03 electron. So small an imbalance says little about the gradient.", "At Zr1, Zr2 and Cu, a coarser mesh of k-points may change the gradient by up to a quarter, or by 0.04 × 10²¹ V/m² where it is small.", "Where the asymmetry is near 1, Vzz's sign and axis say little."]}, "run_times": {"this_property": ["r²SCAN single point with electric field gradients (9 atoms, 2,541 k-points, 800 eV cutoff): 42 s on 16 vCPUs (AMD EPYC).", "r²SCAN single point with electric field gradients (9 atoms, 1,088 k-points, 800 eV cutoff): 89 s on 4 vCPUs (AMD EPYC).", "r²SCAN single point (9 atoms, 637 k-points): 30 s on 4 vCPUs (AMD EPYC).", "Together these used 19 vCPU-minutes."]}}